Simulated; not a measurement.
{"series": "Added Cl atoms in amorphous In–Ga–Zn oxides with In:Zn = 2:1", "what_changes": "Ga's share of the cations, and the rate of cooling where the members' names differ in it", "about": "These values are gathered from the members' own records, and the series may have further members that aren't given here. A pair of members is compared in the methods that have both. The methods disagree on it if two put it in opposite orders, each by more than any stated margin, and it's otherwise too close to tell if one is within that margin. Signs are counted likewise. A percentage is null where the mean size is within the margin. Agreement between methods doesn't show that they're right.", "quantities": [{"quantity": "the mean over sites of the barrier of the lowest hop found at charge −1 (Cl moves to another place), in eV", "methods_and_checks": ["Plane-wave PAW DFT in our DFT code, in periodic amorphous cells of about 72 metal atoms that a learned potential quenched and r²SCAN relaxed. r²SCAN found the structures, and the hybrids are single points there. DD-PBE0 has 1/ε∞ of exact exchange, and HISS is a double range-separated hybrid. Each site is an O that was chosen at random, apart from its cell's others. \"HSE06, relaxed\" is no single point, but has each structure converged again in HSE06. At each charge DFT relaxed starting structures about the site. Where a first round of those gave a form of the wanted sort, with an even number of electrons, a learned potential proposed more. The lowest form of that sort was taken, which needn't be the lowest in the cell. Where hops were searched, it then settled, step by step, into any lower minimum that it reaches with its charge kept, either over less than 0.2 eV or, if that minimum is no hop away, by a way no higher than its lowest hop. The film wasn't annealed about it. Only the ion Cl⁻ was searched, between the film's atoms or in the place of an O that it pushes out. The first starts lay within about 3.5 Å of the chosen O, and were followed wherever they relaxed to. A hop moves the defect by over 1.5 Å, or changes which anions are bonded to each other. It keeps its charge all the way, and in r²SCAN has a barrier back of at least 0.15 eV. Ways on which the charge leaves for a band weren't aimed at, and don't count. A move of under 2.5 Å counts only if the ion both loses a metal and gains one. Changing places with an O was hardly searched. A hop may only cross the void that it's in, and leaving that can take several times as much, so the lowest doesn't show how mobile it is. A hop's barrier is r²SCAN's highest saddle over the start, with no zero-point energy or correction for images. Where it has several, those within 0.1 eV of that one were tested too, and some lower ones, as where its prefactor is large. Its rate adds the waiting time over any of them that lengthens the wait by a quarter or more in some method. An untested one may still be the slowest. A rate is along that one way, and counts no time in any minimum but the start. A hop's end may fall further. A single hop may be undone, so these aren't the activation energies of diffusion. A hop is a site's lowest of its sort in r²SCAN, even where the defect would sooner ionise. A site has no value where none of that sort was converged, and may have none where its search suggests a lower one, so those that have one needn't be typical. Nor has it one in a method in which the hop is shallow, with a filled level at its start or a counted saddle over the conduction edge or within 0.3 eV of it. Of a site's hops that end with the same sort of bonds among anions, only the lowest counts, and none does where a lower way was left unjoined. Two sites that lead to one form and hop count once. The methods share their sites, so they can agree on a difference that is only the sites' scatter. At 14 sites of seven such defects in two compositions, r²SCAN's search was repeated with about twice the starts and paths. Two, of F and Cl in an O's place, found lower starts and hadn't ended. Of the others' 14 lowest barriers, eight stayed within 0.05 eV, and six fell, by 3 to 23%, so a lower hop is often missed. Converged again in cells four times as large, in r²SCAN at the lower cutoff, 13 barriers moved by 0.06 eV (root mean square; 4% of their mean), and one of them by about 20%. Another, which moves 26 atoms, didn't converge there. At the same structures, 94 r²SCAN barriers, none of them O₂'s, differed in VASP by 0.05 eV (root mean square; 4% of their mean), and the oxide ion's by 9%. Against the RPA at the same structures, 131 barriers of F, Cl, N₂ and the oxide ion differed by 8% in r²SCAN, 4% in HSE06, 5% in DD-PBE0 and 14% in HISS (root mean squares, over their mean of 1.3 eV). These defects' prefactors weren't tested, and nor was the harmonic approximation. We know of no measured barrier or rate that is surely this defect's, so these values are unchecked."], "members": [{"member": "In:Ga:Zn = 2:0:1, cooled at 30 K/ps", "note": "Over 7 of 8 sites, with a standard error of about 0.32.", "r²SCAN": 1.45, "HSE06": 1.38, "DD-PBE0": 1.38, "HISS": 1.32, "HSE06, relaxed": 1.38}, {"member": "In:Ga:Zn = 2:1:1, cooled at 10 K/ps", "note": "Over 6 of 8 sites, with a standard error of about 0.21. Those that have it needn't be typical.", "r²SCAN": 1.59, "HSE06": 1.64, "DD-PBE0": 1.65, "HISS": 1.73, "HSE06, relaxed": 1.64}, {"member": "In:Ga:Zn = 2:2:1, cooled at 10 K/ps", "note": "Over 8 of 8 sites, with a standard error of about 0.20.", "r²SCAN": 1.39, "HSE06": 1.41, "DD-PBE0": 1.42, "HISS": 1.48, "HSE06, relaxed": 1.41}, {"member": "In:Ga:Zn = 2:3:1, cooled at 10 K/ps", "note": "Over 8 of 8 sites, with a standard error of about 0.20.", "r²SCAN": 1.13, "HSE06": 1.11, "DD-PBE0": 1.11, "HISS": 1.11, "HSE06, relaxed": 1.12}], "agreement": {"margin": 0.46, "all methods": {"on_each_member's_sign": {"agree": 4, "disagree": 0}, "on_each_pair's_order": {"agree": 0, "disagree": 0, "too_close_to_tell": 6}}, "HSE06 against r²SCAN": {"on_each_member's_sign": {"agree": 4, "disagree": 0}, "on_each_pair's_order": {"agree": 0, "disagree": 0, "too_close_to_tell": 6}, "mean_difference": -0.005, "mean_absolute_difference_as_percent_of_the_mean_size": 2.9, "mean_absolute_difference_in_changes_between_members_as_percent_of_their_mean_size": null}, "DD-PBE0 against r²SCAN": {"on_each_member's_sign": {"agree": 4, "disagree": 0}, "on_each_pair's_order": {"agree": 0, "disagree": 0, "too_close_to_tell": 6}, "mean_difference": 0.0, "mean_absolute_difference_as_percent_of_the_mean_size": 3.2, "mean_absolute_difference_in_changes_between_members_as_percent_of_their_mean_size": null}, "HISS against r²SCAN": {"on_each_member's_sign": {"agree": 4, "disagree": 0}, "on_each_pair's_order": {"agree": 0, "disagree": 0, "too_close_to_tell": 6}, "mean_difference": 0.02, "mean_absolute_difference_as_percent_of_the_mean_size": 6.8, "mean_absolute_difference_in_changes_between_members_as_percent_of_their_mean_size": null}, "HSE06, relaxed against r²SCAN": {"on_each_member's_sign": {"agree": 4, "disagree": 0}, "on_each_pair's_order": {"agree": 0, "disagree": 0, "too_close_to_tell": 6}, "mean_difference": -0.0025, "mean_absolute_difference_as_percent_of_the_mean_size": 2.7, "mean_absolute_difference_in_changes_between_members_as_percent_of_their_mean_size": null}}}, {"quantity": "the mean over sites of log10 of the rate per second of the lowest hop found at charge −1 (Cl moves to another place), at 400 °C", "methods_and_checks": ["Plane-wave PAW DFT in our DFT code, in periodic amorphous cells of about 72 metal atoms that a learned potential quenched and r²SCAN relaxed. r²SCAN found the structures, and the hybrids are single points there. DD-PBE0 has 1/ε∞ of exact exchange, and HISS is a double range-separated hybrid. Each site is an O that was chosen at random, apart from its cell's others. \"HSE06, relaxed\" is no single point, but has each structure converged again in HSE06. At each charge DFT relaxed starting structures about the site. Where a first round of those gave a form of the wanted sort, with an even number of electrons, a learned potential proposed more. The lowest form of that sort was taken, which needn't be the lowest in the cell. Where hops were searched, it then settled, step by step, into any lower minimum that it reaches with its charge kept, either over less than 0.2 eV or, if that minimum is no hop away, by a way no higher than its lowest hop. The film wasn't annealed about it. Only the ion Cl⁻ was searched, between the film's atoms or in the place of an O that it pushes out. The first starts lay within about 3.5 Å of the chosen O, and were followed wherever they relaxed to. A hop moves the defect by over 1.5 Å, or changes which anions are bonded to each other. It keeps its charge all the way, and in r²SCAN has a barrier back of at least 0.15 eV. Ways on which the charge leaves for a band weren't aimed at, and don't count. A move of under 2.5 Å counts only if the ion both loses a metal and gains one. Changing places with an O was hardly searched. A hop may only cross the void that it's in, and leaving that can take several times as much, so the lowest doesn't show how mobile it is. A hop's barrier is r²SCAN's highest saddle over the start, with no zero-point energy or correction for images. Where it has several, those within 0.1 eV of that one were tested too, and some lower ones, as where its prefactor is large. Its rate adds the waiting time over any of them that lengthens the wait by a quarter or more in some method. An untested one may still be the slowest. A rate is along that one way, and counts no time in any minimum but the start. A hop's end may fall further. A single hop may be undone, so these aren't the activation energies of diffusion. A hop is a site's lowest of its sort in r²SCAN, even where the defect would sooner ionise. A site has no value where none of that sort was converged, and may have none where its search suggests a lower one, so those that have one needn't be typical. Nor has it one in a method in which the hop is shallow, with a filled level at its start or a counted saddle over the conduction edge or within 0.3 eV of it. Of a site's hops that end with the same sort of bonds among anions, only the lowest counts, and none does where a lower way was left unjoined. Rates are from harmonic transition-state theory with quantum modes and no thermal expansion, times Skodje and Truhlar's tunnelling factor for a parabolic barrier. A prefactor is one saddle's rate divided by exp(−barrier/kT), so it includes the zero-point energy, which the barrier leaves out. Every method's rate has r²SCAN's prefactor, in which any other mode within 15 cm⁻¹ of zero counts as 15. Two sites that lead to one form and hop count once. The methods share their sites, so they can agree on a difference that is only the sites' scatter. At 14 sites of seven such defects in two compositions, r²SCAN's search was repeated with about twice the starts and paths. Two, of F and Cl in an O's place, found lower starts and hadn't ended. Of the others' 14 lowest barriers, eight stayed within 0.05 eV, and six fell, by 3 to 23%, so a lower hop is often missed. Converged again in cells four times as large, in r²SCAN at the lower cutoff, 13 barriers moved by 0.06 eV (root mean square; 4% of their mean), and one of them by about 20%. Another, which moves 26 atoms, didn't converge there. At the same structures, 94 r²SCAN barriers, none of them O₂'s, differed in VASP by 0.05 eV (root mean square; 4% of their mean), and the oxide ion's by 9%. Against the RPA at the same structures, 131 barriers of F, Cl, N₂ and the oxide ion differed by 8% in r²SCAN, 4% in HSE06, 5% in DD-PBE0 and 14% in HISS (root mean squares, over their mean of 1.3 eV). These defects' prefactors weren't tested, and nor was the harmonic approximation. We know of no measured barrier or rate that is surely this defect's, so these values are unchecked."], "members": [{"member": "In:Ga:Zn = 2:0:1, cooled at 30 K/ps", "note": "Over 7 of 8 sites, with a standard error of about 2.50.", "r²SCAN": 1.9, "HSE06": 2.4, "DD-PBE0": 2.4, "HISS": 2.8, "HSE06, relaxed": 2.4}, {"member": "In:Ga:Zn = 2:1:1, cooled at 10 K/ps", "note": "Over 6 of 8 sites, with a standard error of about 1.61. Those that have it needn't be typical.", "r²SCAN": 1.6, "HSE06": 1.2, "DD-PBE0": 1.1, "HISS": 0.4, "HSE06, relaxed": 1.2}, {"member": "In:Ga:Zn = 2:2:1, cooled at 10 K/ps", "note": "Over 8 of 8 sites, with a standard error of about 1.65.", "r²SCAN": 2.0, "HSE06": 1.9, "DD-PBE0": 1.8, "HISS": 1.4, "HSE06, relaxed": 1.9}, {"member": "In:Ga:Zn = 2:3:1, cooled at 10 K/ps", "note": "Over 8 of 8 sites, with a standard error of about 1.51.", "r²SCAN": 4.2, "HSE06": 4.4, "DD-PBE0": 4.4, "HISS": 4.3, "HSE06, relaxed": 4.4}], "agreement": {"margin": 3.54, "all methods": {"on_each_member's_sign": {"agree": 1, "disagree": 0, "too_close_to_tell": 3}, "on_each_pair's_order": {"agree": 0, "disagree": 0, "too_close_to_tell": 6}}, "HSE06 against r²SCAN": {"on_each_member's_sign": {"agree": 1, "disagree": 0, "too_close_to_tell": 3}, "on_each_pair's_order": {"agree": 0, "disagree": 0, "too_close_to_tell": 6}, "mean_difference": 0.05, "mean_absolute_difference_as_percent_of_the_mean_size": null, "mean_absolute_difference_in_changes_between_members_as_percent_of_their_mean_size": null}, "DD-PBE0 against r²SCAN": {"on_each_member's_sign": {"agree": 1, "disagree": 0, "too_close_to_tell": 3}, "on_each_pair's_order": {"agree": 0, "disagree": 0, "too_close_to_tell": 6}, "mean_difference": 0.0, "mean_absolute_difference_as_percent_of_the_mean_size": null, "mean_absolute_difference_in_changes_between_members_as_percent_of_their_mean_size": null}, "HISS against r²SCAN": {"on_each_member's_sign": {"agree": 1, "disagree": 0, "too_close_to_tell": 3}, "on_each_pair's_order": {"agree": 0, "disagree": 0, "too_close_to_tell": 6}, "mean_difference": -0.2, "mean_absolute_difference_as_percent_of_the_mean_size": null, "mean_absolute_difference_in_changes_between_members_as_percent_of_their_mean_size": null}, "HSE06, relaxed against r²SCAN": {"on_each_member's_sign": {"agree": 1, "disagree": 0, "too_close_to_tell": 3}, "on_each_pair's_order": {"agree": 0, "disagree": 0, "too_close_to_tell": 6}, "mean_difference": 0.05, "mean_absolute_difference_as_percent_of_the_mean_size": null, "mean_absolute_difference_in_changes_between_members_as_percent_of_their_mean_size": null}}}, {"quantity": "the mean over sites of the formation energy at charge −1, in eV", "methods_and_checks": ["Plane-wave PAW DFT in our DFT code, in periodic amorphous cells of about 72 metal atoms that a learned potential quenched and r²SCAN relaxed. r²SCAN found the structures, and the hybrids are single points there. DD-PBE0 has 1/ε∞ of exact exchange, and HISS is a double range-separated hybrid. Each site is an O that was chosen at random, apart from its cell's others. \"HSE06, relaxed\" is no single point, but has each structure converged again in HSE06. At each charge DFT relaxed starting structures about the site. Where a first round of those gave a form of the wanted sort, with an even number of electrons, a learned potential proposed more. The lowest form of that sort was taken, which needn't be the lowest in the cell. Where hops were searched, it then settled, step by step, into any lower minimum that it reaches with its charge kept, either over less than 0.2 eV or, if that minimum is no hop away, by a way no higher than its lowest hop. The film wasn't annealed about it. Only the ion Cl⁻ was searched, between the film's atoms or in the place of an O that it pushes out. The first starts lay within about 3.5 Å of the chosen O, and were followed wherever they relaxed to. A formation energy has the Fermi level at the same method's conduction edge, counts Cl from ½Cl₂ at rest, and has Kumagai and Oba's correction for a charge's images. A site that has no such form, as one that traps nothing, has no value. Two sites that lead to one form count once. The methods share their sites, so they can agree on a difference that is only the sites' scatter. At 30 sites of ten such defects in three compositions, r²SCAN's search was repeated with up to twice the starts and other random shakes. Of their 55 forms, 51 kept their energy within 0.05 eV. The other four differed by 0.3 to 0.5 eV (20 to 35% of r²SCAN's mean gap), two each way, so a search can miss a lower form. In cells four times as large, relaxed again in r²SCAN at the lower cutoff and with no new search, 55 formation energies moved by 0.13 eV, and 39 levels by 0.12 (root mean squares; both about 9% of that gap). Those of charged added O, of two holes and of two trapped electrons moved by up to 0.5. At the same structures, 16 r²SCAN levels differed in VASP by 0.04 eV, and 47 formation energies by 0.08 (root mean squares; 3 and 6% of that gap). No energy or level of this defect in an amorphous film was compared with a measurement, so those and their trends with composition are unchecked. In crystals, the enthalpies of making ZnCl₂, GaCl₃ and InCl₃ from their metals' oxides and Cl₂, with O₂ given off, were compared with measured ones, at 298 K and with r²SCAN's harmonic modes. HSE06's were 0.06 eV off for each Cl (a root mean square; 25% of these small enthalpies), within our bar of 0.2 eV, r²SCAN's 28%, DD-PBE0's 24% and HISS's 9%. HSE06's changes between metals were off by 12% of the measured changes, within our bar of 50%. None has dispersion, which would lower these open crystals, so errors may cancel there. HSE06's gap of amorphous InGaZnO₄ is 21% under measured ones, and DD-PBE0's and HISS's are 8 to 9% over."], "members": [{"member": "In:Ga:Zn = 2:0:1, cooled at 30 K/ps", "note": "Over 8 of 8 sites, with a standard error of about 0.09. Hops were searched at 8 sites, which lets a form settle lower.", "r²SCAN": -0.69, "HSE06": -0.47, "DD-PBE0": -0.78, "HISS": -1.07, "HSE06, relaxed": -0.51}, {"member": "In:Ga:Zn = 2:1:1, cooled at 10 K/ps", "note": "Over 8 of 8 sites, with a standard error of about 0.18. Hops were searched at 8 sites, which lets a form settle lower.", "r²SCAN": -1.03, "HSE06": -0.87, "DD-PBE0": -1.28, "HISS": -1.45, "HSE06, relaxed": -0.91}, {"member": "In:Ga:Zn = 2:2:1, cooled at 10 K/ps", "note": "Over 7 of 8 sites, with a standard error of about 0.21. Hops were searched at 8 sites, which lets a form settle lower.", "r²SCAN": -0.68, "HSE06": -0.57, "DD-PBE0": -1.04, "HISS": -1.15, "HSE06, relaxed": -0.61}, {"member": "In:Ga:Zn = 2:3:1, cooled at 10 K/ps", "note": "Over 8 of 8 sites, with a standard error of about 0.23. Hops were searched at 8 sites, which lets a form settle lower.", "r²SCAN": -0.83, "HSE06": -0.69, "DD-PBE0": -1.18, "HISS": -1.25, "HSE06, relaxed": -0.72}], "agreement": {"margin": 0.33, "all methods": {"on_each_member's_sign": {"agree": 4, "disagree": 0}, "on_each_pair's_order": {"agree": 1, "disagree": 0, "too_close_to_tell": 5}}, "HSE06 against r²SCAN": {"on_each_member's_sign": {"agree": 4, "disagree": 0}, "on_each_pair's_order": {"agree": 1, "disagree": 0, "too_close_to_tell": 5}, "mean_difference": 0.158, "mean_absolute_difference_as_percent_of_the_mean_size": 19.5, "mean_absolute_difference_in_changes_between_members_as_percent_of_their_mean_size": null}, "DD-PBE0 against r²SCAN": {"on_each_member's_sign": {"agree": 4, "disagree": 0}, "on_each_pair's_order": {"agree": 1, "disagree": 0, "too_close_to_tell": 5}, "mean_difference": -0.263, "mean_absolute_difference_as_percent_of_the_mean_size": 32.5, "mean_absolute_difference_in_changes_between_members_as_percent_of_their_mean_size": null}, "HISS against r²SCAN": {"on_each_member's_sign": {"agree": 4, "disagree": 0}, "on_each_pair's_order": {"agree": 1, "disagree": 0, "too_close_to_tell": 5}, "mean_difference": -0.422, "mean_absolute_difference_as_percent_of_the_mean_size": 52.3, "mean_absolute_difference_in_changes_between_members_as_percent_of_their_mean_size": null}, "HSE06, relaxed against r²SCAN": {"on_each_member's_sign": {"agree": 4, "disagree": 0}, "on_each_pair's_order": {"agree": 1, "disagree": 0, "too_close_to_tell": 5}, "mean_difference": 0.12, "mean_absolute_difference_as_percent_of_the_mean_size": 14.9, "mean_absolute_difference_in_changes_between_members_as_percent_of_their_mean_size": null}}}]}